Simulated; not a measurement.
{"title": "A matched pair for the selective deposition of HfO₂: HfCl₄, with Et₂S₂ as the inhibitor, on W(110) and on Si₃N₄", "precursor": "HfCl₄ [hafnium tetrachloride]", "inhibitor": "Et₂S₂ [diethyl disulfide]", "series": ["Selective deposition: HfCl₄ [hafnium tetrachloride], after each inhibitor, on two surfaces. The first is bare W(110), and the second is amorphous Si₃N₄ with 4.3 NH₂ and 4.3 NH per nm²"], "method": "Plane-wave PAW DFT, on periodic slabs. Learned potentials quenched any glass and proposed the poses and paths, and r²SCAN+rVV10 refined the lowest, so it gives the structures, bond lengths and charges. The other functionals' energies are single points on those structures, with hybrids only where the slab has a gap. A lower pose or path may exist, and only a few sorts of first reaction were searched. On a layer those were up to three sorts at what is left of the surface, and one attack on the inhibitor.", "known_errors": "Such calculations failed our test of whether they predict a measured selectivity. A kinetic rule, which we fixed beforehand, turned their energies into a call of growth on one surface, on the other, or with no selectivity. It was right for 22 of 50 published cases (44%), where always saying “no selectivity” is right for 25. Of the 25 selective cases it got 6 and had 3 backwards, and it called 9 of the other 25 selective. Where all the functionals agreed it was right for 19 of 38. On 24 further cases it got 11, as does that same guess. This tests the slabs, the energies and that rule together, and says nothing of any one energy's accuracy. The simpler comparisons of rates that are given here weren't tested themselves, and neither they nor the methods' agreement should be read as a forecast of whether or where a film grows. Each surface is one small, ideal patch, which is taken to stay as it is. A rate is that of the most reactive site that was found, however scarce, so a face with few such sites can seem as reactive as one with many. Steps, grain boundaries, dirt, later reactions, the precursor's decomposition in the gas and the growth of nuclei are left out, so a ratio of first steps' rates isn't a film's selectivity. This method's transition states missed our check against measurements: r²SCAN+rVV10 put 18 of 19, mostly of small molecules on silicon and metals, lower against the gas than experiments do, and was off by 0.38 eV on average (76% of their mean size, or 3.7 decades in a rate at 250 °C), and rev-vdW-DF2 by 0.30 eV (59%). A second check judged r²SCAN+rVV10's mean errors by pass marks that we fixed beforehand. Its measurements are mostly of small molecules, and its desorptions mostly of weakly bound ones, near 200 K. The 55 free-energy barriers to desorption from metals were 22% off, mostly too high, which passes, but is no better than guessing one value for all (rev-vdW-DF2 was 30% off, mostly too low, and misses). Without Au and Ag r²SCAN+rVV10's error is 32%, which would miss. The 31 on bare oxides and graphite were 18% off, which passes (rev-vdW-DF2 was 29% off, and misses). The 20 prefactors of desorption were 1.5 decades off, mostly too high, which only just passes, but is no better than guessing one value for all. The 16 free-energy barriers to a first reaction on metals were 26% off, mostly too low, which misses (rev-vdW-DF2 was 26% off, mostly too low, and misses). The 14 free-energy barriers to a layer's decomposition on metals were 51% off, mostly too high, which misses, and is no better than guessing one value for all (rev-vdW-DF2 was 50% off, and misses). The worst was four times too high, in a perfect layer that left its fragments no free site, and 3 more layers gave no value. The 10 chances that a precursor reacts at a collision were 4.2 decades off, too high in 8, which misses, and is no better than guessing one value for all (rev-vdW-DF2 was 4.0 decades off, too high in 8, and misses). About half of those references are our estimates from the dose that saturates a face, whereas the calculation is for its best site. The 12 chances that H₂ or CH₄ reacts at a collision with a metal were 1.6 decades off, too high in 12, which passes (rev-vdW-DF2 was 1.0 decades off, too high in 10, and passes). The 43 full layers' densities were 27% off, which misses. On metals the outcome was right for 42 of 43 molecules that react on heating, and 18 of 27 that leave whole, which misses. Another 5 of its slowest cases hadn't ended. No rate was checked for a precursor of Mo, Ru or Hf, on a native oxide, or for any precursor on a layer. The Si₃N₄ slab isn't in its lowest form. The values here count from the slab as it was prepared, unless they say otherwise.", "definitions": "Energies are electronic ones, in eV, with no zero-point term. A binding energy, a top and a reaction energy count from the surface and the molecule apart, and are negative where they lie lower. A reaction's top is its highest saddle, or what stands in for one, and its products may lie higher still. Its barrier is that top above the whole molecule's bound state, as it's given. No barrier was searched between that state and the gas or a path's start, so the desorption barrier is taken as the binding's size. A reaction's values are those of the site where its path was followed, and its product may lie lower at another. A table of the fastest reaction's rates takes each method's own fastest at each temperature. But on a layer each reaction's way in from the gas was followed too, and gives the top where it's the harder step. A layer's loss counts from the intact layer, with any co-reactant apart. It's that of one of the better-held molecules, so a weaker one may go sooner, and the last ones later. A method that has no value for it is given r²SCAN+rVV10's in the fates. Those and the uptakes are a freshly dosed layer's, before any co-reactant. A star marks what is bound to the surface, and ·H a molecule or ligand that has taken up a hydrogen.", "rates": {"about": "Rates are by transition-state theory, from each named method's energies on r²SCAN+rVV10's structures, with a value for each temperature. The spread is the range of the methods' logarithms. rev-vdW-DF2 and optB88-vdW are close kin, so their agreement shows little. Gases are ideal, with their translation, rigid rotation, symmetry number and spin. Calculated vibrations are r²SCAN+rVV10's harmonic ones, of the whole molecule and of the surface's light atoms that it engages. A small imaginary one counts as real, and any under 50 cm⁻¹ is raised to that. Vibrations from the clean face are r²SCAN+rVV10's harmonic ones for the same sort of state without the inhibitor, so they leave out any entropy that crowding takes. Estimated vibrations come from a rule of ours, which turns a gas's rigid motions into soft vibrations and is fitted to calculated ones, so their prefactors are only typical ones. On 919 calculated states, most of them outside that fit, it misses the free energy's thermal part by 12% on average (about 13-fold in a rate at 280 °C), and by far more with bulky ligands, so it's shifted to match a like calculated state where there is one. Every site is taken to cover 0.2 nm², to match the calculated one, to ignore its neighbours and to trap each molecule that strikes it while it's empty. Desorption follows from that by detailed balance. “At once” marks a constant over kT/h, about 10¹³ s⁻¹, where this theory fails and no spread is given. A reaction's rate is how fast an unreacted site is converted for good, if that were its only reaction. A product can fall back until its by-product leaves, or until a further step uses it up, which is assumed to take a second. Only the time that a site spends unreacted is counted, unless a reaction's note says otherwise, so a rate can exceed that step's. A reaction with no barrier, whose product lies below the bound molecule, is taken straight from the gas, with no wait as that molecule, so its rate is an upper limit. A layer's group that leaves as a molecule counts as lost only once it's in the gas. The rate includes the wait for a molecule, so it can't exceed the collisions, and methods that all reach that limit may still differ on the barrier. Tunnelling, other conformers and a weakly bound molecule's free gliding are left out, so the spread isn't the whole error. These are single steps on an ideal face, and not rates of growth.", "celsius": [150, 250, 350], "pressures_Pa": {"precursor": 10, "inhibitor": 100}}, "surfaces": {"W(110)": {"is": "bare W(110)", "work_function_eV": {"r²SCAN+rVV10": 4.99}}, "Si₃N₄": {"is": "amorphous Si₃N₄ with 4.3 NH₂ and 4.3 NH per nm²", "note": "This is one patch of 1.2 nm² of one glass, whose sites differ from each other and from other patches'. Its top has tetrahedra that share an edge, which may be unusually reactive.", "slab's_band_edges_from_the_vacuum_eV": {"r²SCAN+rVV10": {"highest_filled": -4.53, "lowest_empty": -0.76}, "HSE06-D3(BJ)": {"highest_filled": -5.15, "lowest_empty": -0.75}}}}, "precursor_on_the_clean_surfaces": {"W(110)": {"cell": "1.13 nm², 64 atoms before the gas, 3×3 k-points and 510 eV", "whole_molecule": {"held_by": "4 bonds between its Hf and the face's W and 3 bonds between its Cl and the face's W", "shortest_distances_Å": {"its Hf to the face's W": 2.76, "its Cl to the face's W": 2.51}, "its_most_stretched_bond": "Hf–Cl, by 10%", "bader_charge_of_the_bound_molecule_e": -0.65, "binding_energy_eV": {"r²SCAN+rVV10": -3.09, "rev-vdW-DF2": -2.74, "optB88-vdW": -2.7, "spread": "0.39 eV (13%)"}, "vibrations": "calculated", "desorption": {"log10_prefactor_per_second_at_250_C": 17.4, "log10_rate_constant_per_second": {"r²SCAN+rVV10": [-18.1, -11.3, -6.7], "rev-vdW-DF2": [-14.0, -8.0, -3.9], "optB88-vdW": [-13.5, -7.6, -3.6], "spread": [4.6, 3.7, 3.1]}}}, "fastest_reaction_by_r²SCAN+rVV10_at_250_C": {"equation": "HfCl₄ → HfCl₃* + Cl*", "doubts": ["Some of these results are doubtful; see the notes after them."], "sort": "scission of its Hf–Cl bond", "lengths_at_its_top_Å": {"Hf–Cl, parting": 3.27}, "bader_charge_of_the_gas's_atoms_at_its_end_e": -1.16, "reaction_energy_eV": {"rev-vdW-DF2": -2.66, "optB88-vdW": -2.48}, "vibrations": "calculated", "log10_prefactor_per_second_at_250_C": 12.2, "notes_on_the_results": {"doubts": ["By r²SCAN+rVV10 at 250 °C its product mostly falls back, so its rate rests on the assumed further step, and would be higher if that is quicker, as when its parts move apart on the metal or one of them desorbs."]}}}, "Si₃N₄": {"cell": "1.16 nm², 105 atoms before the gas, 1×1 k-points and 510 eV", "whole_molecule": {"held_by": "2 bonds between its Hf and the face's N and 1 hydrogen bond between its Cl and the face's H", "shortest_distances_Å": {"its Hf to the face's N": 2.32, "its Cl to the face's H": 2.37}, "its_most_stretched_bond": "Hf–Cl, by 7%", "bader_charge_of_the_bound_molecule_e": -0.2, "binding_energy_eV": {"r²SCAN+rVV10": -2.08, "rev-vdW-DF2": -1.84, "optB88-vdW": -2.03, "HSE06-D3(BJ)": -2.35, "ωB97M-V": -2.29, "spread": "0.51 eV (25%)"}, "vibrations": "calculated", "desorption": {"log10_prefactor_per_second_at_250_C": 17.7, "log10_rate_constant_per_second": {"r²SCAN+rVV10": [-5.6, -1.1, 1.9], "rev-vdW-DF2": [-2.8, 1.1, 3.8], "optB88-vdW": [-5.0, -0.7, 2.3], "HSE06-D3(BJ)": [-8.9, -3.8, -0.3], "ωB97M-V": [-8.2, -3.2, 0.1], "spread": [6.1, 4.9, 4.1]}}}, "fastest_reaction_by_r²SCAN+rVV10_at_250_C": {"equation": "N–H* + HfCl₄ → N–HfCl₃* + HCl", "sort": "exchange of its Cl with the face's N–H", "lengths_at_its_top_Å": {"N–H, parting": 1.52, "Hf–Cl, parting": 4.18, "Hf–N, forming": 2.13}, "reaction_energy_with_the_by_product_in_the_gas_eV": {"r²SCAN+rVV10": -0.81, "rev-vdW-DF2": -0.64, "optB88-vdW": -0.76, "HSE06-D3(BJ)": -1.02, "ωB97M-V": -0.99, "spread": "0.38 eV (47%)"}, "desorption_barrier_of_the_by_product_eV": {"r²SCAN+rVV10": 0.48, "rev-vdW-DF2": 0.44, "optB88-vdW": 0.48, "HSE06-D3(BJ)": 0.49, "ωB97M-V": 0.37, "spread": "0.12 eV (25%)"}, "vibrations": "calculated", "log10_prefactor_per_second_at_250_C": 12.0}}}, "inhibitor_on_the_clean_surfaces": {"W(110)": {"cell": "1.13 nm², 64 atoms before the gas, 3×3 k-points and 510 eV", "doubts": ["Some of these results are doubtful; see the notes after them."], "whole_molecule": {"held_by": "3 bonds between its S and the face's W", "shortest_distances_Å": {"its S to the face's W": 2.39}, "its_most_stretched_bond": "S–S, by 14%", "bader_charge_of_the_bound_molecule_e": -0.54, "binding_energy_eV": {"r²SCAN+rVV10": -2.51, "rev-vdW-DF2": -2.17, "optB88-vdW": -2.12, "spread": "0.39 eV (16%)"}, "vibrations": "calculated", "desorption": {"log10_prefactor_per_second_at_250_C": 17.7, "log10_rate_constant_per_second": {"r²SCAN+rVV10": [-11.8, -6.2, -2.3], "rev-vdW-DF2": [-7.8, -2.9, 0.4], "optB88-vdW": [-7.2, -2.4, 0.8], "spread": [4.6, 3.8, 3.1]}}}, "fastest_reaction_by_r²SCAN+rVV10_at_250_C": {"equation": "Et₂S₂ → C₂H₅S* + C₂H₅S*", "doubts": ["Some of these results are doubtful; see the notes after them."], "sort": "scission of its S–S bond", "bader_charge_of_the_gas's_atoms_at_its_end_e": -1.19, "reaction_energy_eV": {"r²SCAN+rVV10": -5.51, "rev-vdW-DF2": -4.95, "optB88-vdW": -4.85, "spread": "0.66 eV (12%)"}, "vibrations": "calculated", "notes_on_the_results": {"doubts": ["No barrier was found on the path to its product, so its rate is an upper limit.", "Its reaction energy is that of a lower form of the product, to which no way was calculated."]}}, "notes_on_the_results": {"doubts": ["The search for poses also met a reacted state (Et₂S₂ → C₂H₅S* + C₂H₅S*) at about -5.8 eV in r²SCAN+rVV10, below the bound molecule and every product on the surface that is given. No path to it is given, so the molecule may be held more firmly than these values and rates suggest."]}}, "Si₃N₄": {"cell": "1.16 nm², 105 atoms before the gas, 1×1 k-points and 510 eV", "whole_molecule": {"held_by": "2 hydrogen bonds between its S and the face's H", "shortest_distances_Å": {"its S to the face's H": 2.51}, "bader_charge_of_the_bound_molecule_e": 0.01, "binding_energy_eV": {"r²SCAN+rVV10": -0.73, "rev-vdW-DF2": -0.66, "optB88-vdW": -0.87, "HSE06-D3(BJ)": -0.89, "ωB97M-V": -0.79, "spread": "0.23 eV (32%)"}, "vibrations": "calculated", "desorption": {"log10_prefactor_per_second_at_250_C": 17.0, "log10_rate_constant_per_second": {"r²SCAN+rVV10": [9.6, 11.1, 12.0], "rev-vdW-DF2": [10.4, 11.7, 12.5], "optB88-vdW": [7.9, 9.7, 10.9], "HSE06-D3(BJ)": [7.7, 9.5, 10.7], "ωB97M-V": [8.8, 10.4, 11.5], "spread": [2.7, 2.2, 1.8]}}}, "reactions": "None was found, of the sorts that are searched."}}, "inhibitor_layers": {"W(110)": {"form": "a layer of C₂H₅S from Et₂S₂, held by S–W bonds (Et₂S₂ → 2 C₂H₅S*)", "molecules_in_the_cell": 4, "molecules_per_nm2": 2.7, "height_Å": 5.2, "bonds_to_the_face": {"S–W": {"for_each_molecule": 5.8, "mean_Å": 2.48}}, "share_of_the_face_hidden_from_above": 0.93, "widest_opening_from_above_Å": 1.1, "widest_opening_with_one_missing_Å": 2.8, "energy_of_adding_the_first_eV": {"r²SCAN+rVV10": -5.58, "rev-vdW-DF2": -5.04, "optB88-vdW": -4.94, "spread": "0.64 eV (11%)"}, "loss_by_heat": {"equation": "C₂H₅S* → C₂H₅* + S*", "doubts": ["Some of these results are doubtful; see the notes after them."], "reaction_energy_eV": {"rev-vdW-DF2": -0.71, "optB88-vdW": -0.7}, "vibrations": "calculated and estimated", "log10_rate_of_crossing_its_top_per_molecule_per_second": {"rev-vdW-DF2": [10.6], "optB88-vdW": [10.6]}, "notes_on_the_results": {"doubts": ["By r²SCAN+rVV10 at 250 °C its product mostly falls back, so its rate of crossing is an upper limit on its decomposing by this path.", "In C₂H₅S* → C₂H₅* + S* nothing was followed to the gas. Its products lie where the path ended, which may be far above their lowest places. So the molecule may decompose nearly as fast as it crosses that top.", "The layer is crowded, in that its weakest molecule gains 1.1 eV less than a lone one in r²SCAN+rVV10. Any one molecule's loss can relieve that, so a fast loss may only thin the layer.", "Some states of C₂H₅S* → C₂H₄ + SH* were found at another of the layer's molecules than its first path, so the atoms that are listed for those may be a bystander's."]}}}, "Si₃N₄": {"no_layer": "No layer was built, since by r²SCAN+rVV10 the whole molecule leaves within a second even at 100 °C, and no reaction that was found would leave a lasting product within an hour at 1 kPa and up to 400 °C."}}, "precursor_on_a_full_layer": {"W(110)": {"note": "These take the layer as given, though r²SCAN+rVV10 doesn't show it to stay at 150 or 250 or 350 °C.", "cell": "1.48 nm², with 148 atoms in the slab and its layer, 2×2 k-points and a cutoff of 510 eV", "whole_molecule": {"held_by": "no bond or hydrogen bond, going by distances", "shortest_distances_Å": {"its Hf to an inhibitor's H": 3.07}, "height_of_its_Hf_above_the_undisturbed_layer's_highest_heavy_atom_Å": 2.5, "bader_charge_of_the_bound_molecule_e": -0.07, "binding_energy_eV": {"r²SCAN+rVV10": -0.45, "rev-vdW-DF2": -0.43, "optB88-vdW": -0.62, "spread": "0.19 eV (42%)"}, "vibrations": "estimated", "desorption": {"log10_rate_constant_per_second": {"r²SCAN+rVV10": [12.4, "at once", "at once"], "rev-vdW-DF2": [12.7, "at once", "at once"], "optB88-vdW": [10.4, 11.6, 12.4], "spread": [2.3, null, null]}}}}}, "precursor_on_a_layer_with_one_molecule_missing": {"W(110)": {"note": "These take the layer as given, though r²SCAN+rVV10 doesn't show it to stay at 150 or 250 or 350 °C.", "cell": "1.48 nm², with 132 atoms in the slab and its layer, 2×2 k-points and a cutoff of 510 eV", "not_searched": ["No further reaction was searched, since in the learned potential the precursor reacts freely with the face itself."], "whole_molecule": {"held_by": "no bond or hydrogen bond, going by distances", "shortest_distances_Å": {"its Cl to the face's W": 3.39}, "height_of_its_Hf_above_the_undisturbed_layer's_highest_heavy_atom_Å": 1.1, "bader_charge_of_the_bound_molecule_e": -0.09, "binding_energy_eV": {"r²SCAN+rVV10": -0.61, "rev-vdW-DF2": -0.5, "optB88-vdW": -0.71, "spread": "0.21 eV (34%)"}, "vibrations": "estimated", "desorption": {"log10_prefactor_per_second_at_250_C": 16.5, "log10_rate_constant_per_second": {"r²SCAN+rVV10": [10.5, 11.6, 12.4], "rev-vdW-DF2": [11.8, 12.7, "at once"], "optB88-vdW": [9.3, 10.7, 11.6], "spread": [2.5, 2.0, null]}}}, "notes_on_the_results": {"doubts": ["The whole precursor binds more strongly once it has entered between the inhibitors, which is listed as a reaction."]}}}, "comparison": {"about": "These are calculated steps on ideal slabs, and no forecast of whether or where a film grows, even where the methods agree. A rule that we built on such steps called 22 of 50 published cases of selective deposition rightly (44%), where always saying “no selectivity” gets 25. What follows comes from the same states as the rates above. The precursor's uptake is how often an empty site gains it for at least a second. Where the bound molecule stays that long, every collision is assumed to count, less any that a calculated saddle before that state turns back. Otherwise it's the collisions times the chance of its likeliest reaction that leaves its central atom there. It has a range where a product can fall back or carry that atom off, or where the whole molecule, if it ignored its neighbours, would fill most sites but leaves within a second, as the further step that uses that state up takes a second or no time. Where r²SCAN+rVV10 has a by-product leave within that second, its calculated exit is the further step, and gives no range. By our own criterion the inhibitor stays where a lone molecule takes the layer's form within 100 s at 100 Pa, and then can't return to the gas within a second. A form that loses an H to a metal, or an acidic one to a bare metallic nitride's N or a metal's adsorbed O (whose hop to the metal is assumed), stays instead unless it's over 0.2 eV uphill in free energy, with that H adsorbed or gone as H₂ at 0.1 Pa, and always where we lack the H's energy. The layer is then taken to be complete, unless heat removes one of its molecules, or takes one over the top of a scission on a metal (other than a β hydrogen's), within a second, which may only thin it, and the precursor then has no rate. Nor has it where a form that wouldn't last crosses such a top, or loses one of two fragments other than H, sooner than it returns to the gas. Otherwise, where no form stays the surface is taken to be clean, though a few molecules may still break there, and where only another form does, whose layer wasn't calculated, the precursor has no rate. A layer is full by our own cut-off on what a further molecule gains, and a missing molecule's site is as it was before the inhibitor came. Further bonds, cross-links and reactions of a molecule's leftover ligands are left out, and only a few sorts of loss were searched. A form that has given off a by-product is assumed not to return, though on a hydroxylated oxide it might, by taking a neighbouring OH's proton.", "the_inhibitor's_fate": {"W(110)": {"r²SCAN+rVV10": ["thins or decomposes", "thins or decomposes", "thins or decomposes"], "rev-vdW-DF2": ["thins or decomposes", "thins or decomposes", "thins or decomposes"], "optB88-vdW": ["thins or decomposes", "thins or decomposes", "thins or decomposes"]}, "Si₃N₄": {"r²SCAN+rVV10": ["doesn't stay", "doesn't stay", "doesn't stay"], "rev-vdW-DF2": ["doesn't stay", "doesn't stay", "doesn't stay"], "optB88-vdW": ["doesn't stay", "doesn't stay", "doesn't stay"], "HSE06-D3(BJ)": ["doesn't stay", "doesn't stay", "doesn't stay"], "ωB97M-V": ["doesn't stay", "doesn't stay", "doesn't stay"]}}, "log10_of_the_precursor's_uptake_on_W(110)_over_that_on_Si₃N₄": {"without the inhibitor": {"r²SCAN+rVV10": [0.0, 0.0, 0.0], "rev-vdW-DF2": [0.0, 0.0, 0.0], "optB88-vdW": [0.0, 0.0, 0.0], "spread": [0.0, 0.0, 0.0]}}, "at_250_C": {"without the inhibitor": "By r²SCAN+rVV10, on W(110) the precursor binds by 3.1 eV and stays, and is assumed to be taken up at every collision, which is an upper limit, as any barrier on its way in is left out. On Si₃N₄ the precursor binds by 2.1 eV and stays, and is assumed to be taken up at every collision, which is an upper limit, as any barrier on its way in is left out. Its calculated uptake is within tenfold on the two by all 3 methods. It's over 1 s⁻¹ on both by all 3 methods."}}}